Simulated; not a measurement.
{"material": "amorphous Nb₆₆Ta₁₃Zn₈Te₁₃ oxide", "family": "optical oxide films and glasses", "design": {"base": "Nb", "second": "Te", "second_percent": 13, "third": "Zn", "third_percent": 8, "fourth": "Ta", "fourth_percent": 13}, "nominal_atomic_percent": {"Nb": 19.91, "O": 69.83, "Ta": 3.92, "Te": 3.92, "Zn": 2.41}, "method": "One cell of this glass, which learned potentials quenched from the melt and DFT then relaxed. One cell's values scatter about the glass's. Springs kept the hot anions from pairing. So fast a quench leaves more disorder than a real glass has, and the composition may really crystallise or unmix. VASP then calculated the cells in r²SCAN+rVV10 at one k-point, without spin. A cell counts as relaxed if no force is over 0.15 eV/Å. A learned potential proposes how the ions follow a strain or a field, and directions in which it slides are pinned. That can leave one cell's modulus a fifth too high. The moduli are Voigt's averages, an upper bound. Neighbours are counted within 1.32 times the cation's usual distance to its three nearest anions, and their means are over the cations. The mean bond length averages each kind of bond's median. The formation energy is from the elements' crystals and molecules, whose runs had their own cutoff and k-meshes, with no correction. The electrons' responses are plain r²SCAN's. The spectrum is of independent electrons on a finer mesh, with the empty bands raised by HSE06's shift. Tauc's line is fitted where α is 30,000 to 200,000 per cm, and no gap is given where it ends well below the cells' lowest transitions. The index is at 633 nm, from ε∞ in a finite field, with that spectrum's dispersion.", "check_against_measurements": {"summary": "Against measurements on dense films and bulk glasses of oxides and oxynitrides, this method's mean error, and its root-mean-square error in a change, were: density 1% low and 5% (45 cases); Young's modulus 18% low and 21% (29 cases); index 1% high and 3% (34 cases); dielectric constant κ 3% low and 37% (76 cases); Tauc gap 13% low and 23% (31 cases, and 1 with no value). Over amorphous materials of all sorts, they were 1% high and 2% for 50 bond lengths, and 1% high and 13% for 53 coordination numbers. No formation energy or thermal conductivity was compared.", "properties": {"density": {"bar": "met", "least_change_taken_as_resolved": "12%"}, "Young's modulus": {"bar": "missed, with an error in a change of 21% (23% among films), against a bar of 11% and 64% for predicting no change", "least_change_taken_as_resolved": "26%"}, "refractive index": {"bar": "missed, with an error in a change of 4.1% among films, against a bar of 3.5% and 19% for predicting no change", "least_change_taken_as_resolved": "7%"}, "dielectric constant κ": {"bar": "missed, with an error in a change of 37% (45% among films), against a bar of 15% and 90% for predicting no change", "least_change_taken_as_resolved": "57%"}, "Tauc gap": {"bar": "missed, with an error in a change of 23%, against a bar of 9% and 39% for predicting no change", "least_change_taken_as_resolved": "26%"}, "mean bond length": {"bar": "missed, with an error in a change of 2.7% among films, against a bar of 2% and 22% for predicting no change", "least_change_taken_as_resolved": "4%"}, "mean coordination number": {"bar": "missed, with an error in a change of 13% (15% among films), against a bar of 10% and 69% for predicting no change", "least_change_taken_as_resolved": "17%"}}}, "atoms_in_the_cell": {"Nb": 20, "O": 71, "Ta": 4, "Te": 4, "Zn": 3}, "density_g_per_cm3": 4.879, "youngs_modulus_gpa": 66.264, "mean_coordination": 5.065, "mean_bond_length_angstrom": 1.947, "formation_energy_ev_per_atom": -2.584, "static_dielectric_constant": 21.715, "refractive_index": 2.121, "tauc_gap_ev": 4.305, "bulk_modulus_gpa": 53.714, "shear_modulus_gpa": 25.597, "electronic_dielectric_constant": 4.28, "hse06_gap_between_levels_at_gamma_ev": 4.007, "failures": [], "structure_from_the_learned_potential": {"cubic_cell_side_angstrom": 11.399, "positions_angstrom": {"Nb": [[5.114, 5.335, 7.042], [9.031, 10.065, 0.109], [8.92, 5.57, 3.866], [6.152, 4.405, 4.255], [2.877, 4.074, 2.116], [9.631, 2.459, 3.334], [8.336, 9.027, 8.281], [4.729, 11.366, 1.451], [4.694, 2.227, 7.208], [5.52, 10.426, 6.149], [7.542, 9.891, 3.358], [8.713, 0.285, 6.272], [2.078, 1.166, 9.476], [0.632, 8.608, 1.291], [10.931, 5.283, 1.195], [5.851, 6.513, 9.659], [0.663, 5.168, 5.116], [1.223, 0.752, 1.725], [1.953, 2.273, 4.645], [5.797, 8.255, 0.722]], "O": [[0.681, 3.073, 5.707], [9.923, 10.368, 6.345], [9.52, 9.723, 9.565], [5.866, 0.943, 6.564], [2.474, 10.781, 9.605], [8.679, 10.515, 2.076], [9.678, 3.875, 7.148], [0.098, 8.287, 6.975], [6.071, 8.974, 5.013], [4.768, 7.956, 10.33], [3.061, 5.941, 2.349], [10.508, 4.299, 3.829], [5.071, 4.855, 10.067], [1.471, 10.699, 6.826], [7.442, 10.451, 7.453], [8.041, 3.758, 3.839], [10.874, 5.731, 10.886], [4.592, 6.771, 8.076], [7.953, 5.893, 5.582], [9.017, 0.603, 11.217], [1.167, 4.238, 1.317], [0.118, 9.441, 4.481], [0.427, 1.427, 8.605], [6.561, 6.654, 0.057], [2.064, 8.691, 2.716], [5.538, 2.444, 8.911], [1.524, 0.329, 4.29], [6.737, 5.387, 8.1], [0.342, 3.996, 9.007], [9.387, 3.005, 9.991], [5.963, 3.617, 6.002], [0.773, 5.522, 6.881], [5.011, 10.067, 0.225], [4.048, 3.906, 0.748], [7.204, 7.822, 9.009], [2.504, 2.196, 2.649], [10.173, 8.699, 0.66], [2.328, 8.358, 8.308], [3.51, 2.21, 5.493], [3.279, 2.385, 10.249], [9.81, 3.573, 1.262], [8.846, 8.064, 6.811], [10.463, 6.549, 4.859], [5.124, 5.935, 5.226], [6.973, 3.116, 11.321], [2.081, 4.195, 4.064], [1.144, 1.252, 11.392], [9.111, 1.308, 7.77], [4.866, 9.749, 7.661], [8.778, 8.672, 4.249], [4.4, 7.927, 1.833], [6.952, 5.948, 3.364], [9.318, 6.076, 2.14], [7.409, 9.376, 11.275], [2.906, 11.209, 1.806], [6.878, 8.498, 2.308], [0.394, 6.795, 1.922], [5.173, 1.496, 0.567], [7.417, 11.116, 4.931], [8.414, 1.742, 2.154], [3.849, 4.081, 7.43], [5.873, 10.975, 2.83], [9.912, 6.322, 8.51], [9.438, 1.509, 4.925], [3.918, 10.812, 5.267], [1.465, 8.518, 11.183], [11.304, 1.792, 2.796], [1.726, 6.63, 4.609], [0.308, 10.562, 1.678], [3.241, 1.317, 7.908], [4.815, 3.809, 3.256]], "Ta": [[10.326, 2.738, 8.4], [8.64, 2.411, 0.259], [5.061, 3.039, 10.691], [10.306, 8.437, 5.453]], "Te": [[0.897, 9.497, 8.274], [2.011, 10.073, 5.076], [3.256, 7.434, 3.459], [0.268, 5.879, 8.872]], "Zn": [[3.818, 9.185, 9.202], [8.611, 5.485, 7.363], [6.759, 7.281, 4.955]]}}, "structure_relaxed_by_dft": {"cubic_cell_side_angstrom": 11.462, "positions_angstrom": {"Nb": [[5.178, 5.376, 7.06], [9.07, 10.103, 0.125], [8.968, 5.643, 3.874], [6.206, 4.441, 4.274], [2.881, 4.076, 2.137], [9.698, 2.509, 3.347], [8.341, 9.101, 8.319], [4.754, 11.428, 1.47], [4.67, 2.246, 7.257], [5.545, 10.508, 6.228], [7.544, 9.983, 3.388], [8.786, 0.313, 6.274], [2.093, 1.176, 9.587], [0.67, 8.64, 1.299], [10.997, 5.295, 1.192], [5.881, 6.552, 9.7], [0.647, 5.209, 5.118], [1.258, 0.737, 1.803], [1.93, 2.291, 4.688], [5.815, 8.262, 0.741]], "O": [[0.651, 3.105, 5.738], [9.983, 10.443, 6.262], [9.519, 9.769, 9.615], [5.865, 0.965, 6.584], [2.54, 10.869, 9.691], [8.721, 10.517, 2.096], [9.663, 3.86, 7.24], [0.096, 8.357, 6.986], [6.139, 9.077, 5.078], [4.795, 7.994, 10.386], [3.001, 5.946, 2.37], [10.577, 4.362, 3.84], [5.121, 4.882, 10.135], [1.478, 10.762, 6.798], [7.505, 10.54, 7.44], [8.108, 3.812, 3.841], [10.97, 5.716, 10.931], [4.615, 6.783, 8.112], [7.994, 5.944, 5.592], [9.018, 0.581, 11.317], [1.164, 4.245, 1.346], [0.13, 9.449, 4.472], [0.449, 1.427, 8.702], [6.614, 6.692, 0.026], [2.117, 8.691, 2.723], [5.549, 2.462, 8.953], [1.529, 0.331, 4.301], [6.78, 5.434, 8.147], [0.336, 4.017, 9.024], [9.463, 2.965, 10.081], [6.005, 3.657, 6.007], [0.696, 5.552, 6.892], [5.015, 10.066, 0.298], [4.058, 3.882, 0.771], [7.182, 7.907, 9.029], [2.527, 2.208, 2.701], [10.282, 8.787, 0.644], [2.353, 8.474, 8.299], [3.492, 2.22, 5.538], [3.288, 2.458, 10.269], [9.845, 3.596, 1.286], [8.941, 8.134, 6.884], [10.514, 6.601, 4.879], [5.2, 5.995, 5.241], [6.996, 3.081, 11.399], [2.058, 4.197, 4.091], [1.242, 1.242, 0.057], [9.252, 1.254, 7.813], [4.92, 9.819, 7.745], [8.789, 8.69, 4.273], [4.425, 7.825, 1.828], [7.014, 6.008, 3.364], [9.386, 6.117, 2.143], [7.454, 9.375, 11.392], [2.958, 11.269, 1.936], [6.824, 8.585, 2.373], [0.395, 6.818, 1.908], [5.147, 1.442, 0.475], [7.492, 11.219, 4.938], [8.487, 1.73, 2.192], [3.905, 4.116, 7.453], [5.946, 11.121, 2.84], [9.957, 6.323, 8.562], [9.502, 1.572, 4.943], [3.917, 10.848, 5.326], [1.526, 8.553, 11.263], [11.38, 1.811, 2.821], [1.735, 6.661, 4.623], [0.369, 10.596, 1.733], [3.251, 1.333, 7.978], [4.824, 3.882, 3.301]], "Ta": [[10.383, 2.734, 8.472], [8.676, 2.402, 0.288], [5.074, 3.053, 10.735], [10.333, 8.505, 5.441]], "Te": [[0.894, 9.568, 8.229], [2.044, 10.143, 5.065], [3.274, 7.421, 3.468], [0.253, 5.896, 8.892]], "Zn": [[3.824, 9.261, 9.29], [8.65, 5.524, 7.383], [6.788, 7.356, 4.902]]}}, "run_times": ["melt and quench on the learned potential PET-MAD-S 1.6 (with VASP's single points, to correct its pressure), 6 runs (100 to 102 atoms): 6,526 to 7,061 s each on 4 vCPUs (AMD EPYC).", "r²SCAN+rVV10 relaxation in VASP, 6 runs (100 to 102 atoms): 857 to 3,128 s each on 16 vCPUs (AMD EPYC, Intel Xeon).", "r²SCAN response to a field in VASP, 4 runs (100 to 102 atoms): 2,947 to 4,434 s each on 16 vCPUs (AMD EPYC, Intel Xeon).", "r²SCAN response to a field in VASP (again, by damped steps, as the Born charges had missed their sum rule) (100 atoms): 4,936 s on 16 vCPUs (AMD EPYC).", "r²SCAN+rVV10 force constants in VASP, 4 runs (100 to 102 atoms): 1,043 to 2,090 s each on 16 vCPUs (AMD EPYC).", "r²SCAN+rVV10 elastic constants in VASP, 6 runs (100 to 102 atoms): 1,765 to 3,091 s each on 16 vCPUs (AMD EPYC).", "HSE06 levels in VASP, 4 runs (100 to 102 atoms): 281 to 408 s each on 16 vCPUs (AMD EPYC).", "r²SCAN optical spectrum in VASP, 4 runs (100 to 102 atoms): 647 to 1,638 s each on 16 vCPUs (AMD EPYC, Intel Xeon)."]}